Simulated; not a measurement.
{"formula": "Sc2TeSe2", "space_group": "Immm", "property": "point defect", "of": {"defect": "F on Se's site"}, "method": {"name": "HSE06 supercell at one k-point, with the atoms held where r²SCAN+rVV10 left them after a search in PBEsol, and corrected for its size", "program": "VASP 6.6.1, with our DFT code for the band gap and the permittivities, and pydefect 0.10.1 for the correction"}, "notes": ["Charges from +1 to −1 were calculated, in a supercell of 50 atoms whose images lie 11.4 Å apart. There, at one mean-value k-point, away from Γ, VASP relaxed ten defect structures with PBEsol, and then, with r²SCAN+rVV10, the best at each charge that the defect held. A relaxation stops, often at its first step in the second functional, once it is predicted to gain under 4 meV more in the first or 8 meV in the second, and that gain is counted. One that runs out of steps may have up to 50 meV left. The size correction (after Kumagai and Oba) uses a static permittivity of 17 to 25 by axis.", "Only the nearest neighbours are listed, so longer bonds may be left out.", "A shallow level's depth isn't the hybrid's own, since the model takes its mass and permittivity from the study in r²SCAN.", "The remaining notes are on the crystal's structure and ground state.", "Without spin–orbit coupling, a narrow gap in r²SCAN+rVV10 of a compound of Sb, Te, Hg or Tl can be too wide as well as too narrow.", "With spin–orbit coupling a gap in r²SCAN+rVV10 is usually too narrow, so it needn't be nearer the real one than the gap without."], "caution": "Some of these results are doubtful; see the notes after them.", "structure": {"cell": {"a": 3.96, "b": 5.354, "c": 12.522}, "sites": [["Sc", "4i", 0, 0, 0.1687], ["Te", "2b", 0, 0.5, 0.5], ["Se", "4j", 0.5, 0, 0.3142]], "relaxed_in": "r²SCAN+rVV10", "starting_structure": "a calculated one, made by putting other elements into a structure from the Materials Project or the Crystallography Open Database and relaxing it with the learned potential PET-OMat"}, "values": {"host_band_gap_eV": 1.34, "stable_charges": [1, 0], "transition_levels": [{"charges": "+1/0", "above_valence_band_eV": 1.32, "below_conduction_band_eV": 0.02, "kind": "shallow donor"}]}, "ground_state": {"method": "r²SCAN+rVV10", "program": "our DFT code", "energy_above_hull_meV_per_atom": 33, "magnetic_order": "none"}, "notes_on_the_results": {"notes": ["VASP then ran HSE06 on two of the defect's structures and on the perfect cell, with the atoms held. Those are the states that were stable in r²SCAN or might become so, and the hybrid hasn't tested any other charge. The valence-band top is the perfect cell's highest level, moved by r²SCAN's step from its k-point to the true top, and the gap of 1.3 eV is HSE06's by our DFT code. These values leave out spin–orbit coupling, which narrows the ground state's gap by 0.15 eV.", "As the Fermi level rises through the gap, the defect's charge goes from +1 to 0. (+1/0) is shallow: no deeper state of its electron was found, and a hydrogen-like model with a calculated band mass of 0.57 free-electron masses binds it by roughly 0.018 eV. No negative state was found to be stable in the gap.", "Counting from the valence-band top, the study from r²SCAN+rVV10's energies, in the same gap, has (+1/0) shallow, about 0.018 eV from the conduction-band bottom by a hydrogen-like model.", "At a charge of +1, it has 2 Sc at 2.15 Å, where Se had 4 Sc at 2.69 Å (of which 2 Sc are now 3.04 to 3.11 Å away), and lies 0.8 Å off the site.", "In HSE06 some of the charge is in a band at a charge of 0, so that state is left out.", "At a charge of −1 the extra electrons spread widely from each of the search's usual starting structures that settled in PBEsol, whose conduction band lies too low. So four distorted starting structures were relaxed again at a k-point where that band lies 0.24 eV higher. None gave a settled structure with those electrons localised in the gap. A DX centre isn't ruled out.", "These further numbers aren't settled. A state at a charge of 0 isn't counted, since some of the charge is in a band. If it is counted, then by HSE06's own states, at +1 and 0, (+1/0) lies 0.19 eV inside the conduction band. The energy of so spread an electron depends on the cell. At its one k-point, the perfect crystal's lowest empty level lies 0.38 eV above the conduction-band bottom, and the electron gains up to 0.10 eV by exchange with itself."], "on_the_method": {"known_error": "Twenty donors' levels were 0.13 eV from measured ones on average, but the eight deeper than 0.1 eV were 0.3 off and the worst 1.2."}}, "run_times": {"this_property": ["Our DFT code, r²SCAN single point, 2 runs (5 atoms): 7 s (72 k-points) and 12 s (320 k-points) on 4 vCPUs (AMD EPYC).", "Our DFT code, r²SCAN single point with band energies, 2 runs (5 atoms, 72 k-points): 8 s (bands at 28 k-points) and 10 s (bands at 78 k-points) on 4 vCPUs (AMD EPYC).", "Our DFT code, HSE06 single point with band energies (5 atoms, 135 k-points, bands at 6 k-points): 76 s on 16 vCPUs (AMD EPYC).", "Our DFT code, r²SCAN single point with band energies (5 atoms, 144 k-points, bands at 4 k-points): 7 s on 4 vCPUs (AMD EPYC).", "Our DFT code, r²SCAN DFPT Γ-point phonons, permittivity and Born charges with their ground state (5 atoms, 135 k-points, further k-points of its own for the field's response): 27 s on 16 vCPUs (AMD EPYC).", "pydefect, finite-size charge corrections, 10 runs: 2 to 4 s each on 4 vCPUs (AMD EPYC), summing to 28 s.", "Its runs, timed or not, include those on the perfect crystal, and the semilocal search for the defect's structures."]}}